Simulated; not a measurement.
{"step": "Mo(NH2)(CO)5* → Mo(NH2)(CO)4* + CO*", "face": "β-Mo₂N(001)", "about": "Part of a network of reactions for the thermal atomic layer deposition of Mo2N on itself. The slab was cut from the crystal at rev-vdW-DF2's lattice (a = 4.244, c = 7.987 Å), and is 10.3 Å thick, with its lowest 67% of atoms held and Mo and N outermost. In rev-vdW-DF2 it had the lowest surface energy of 12 endings with the film's own formula, of 8 low-index faces that aren't polar, each in its smallest cell. In rev-vdW-DF2's tests of this slab with Cl, CO and an adatom, a finer k-mesh than the energies' moved an energy of adsorption by up to 0.03 eV (1.3%), a wider cell (where the site was the same) by 0.01 eV (0.4%), and more held layers by 0.01 eV (0.6%), where the percentages are of those energies' mean size. In rev-vdW-DF2 3.5% of the bulk crystal's phonon modes are imaginary, down to 125i cm⁻¹, so it may distort, though this slab didn't. By that functional's static energies this ending would take up more N wherever the film is stable, so a lone fragment here binds to a face that would probably be partly covered. Vibrations are taken on a rigid slab, so by the reduced mass the stretch of a bond to one of its N, other than H's, can be a quarter or more too low. The film is taken to be this form of the crystal, though it may grow in another, or be amorphous.", "method": "Plane-wave PAW DFT in our DFT code. rev-vdW-DF2 made the structures and vibrations, from starts that learned potentials proposed, and r²SCAN+rVV10, optB88-vdW and RPBE are single points on those structures. optB88-vdW is close kin to rev-vdW-DF2, so their agreement shows little, and RPBE has no dispersion, so it binds large fragments too weakly. A star marks what is adsorbed. Each fragment is alone in its cell on a clean face, where a film that grows is crowded and rough. Energies are electronic, with no zero-point energy unless they say so. The slab is Mo108N54, with its lowest 108 atoms held, in a cell of 1.62 nm² by 30 Å, with a dipole correction. Its k-mesh is 2×2 shifted for structures and 2×2 shifted for energies, which are extrapolated from a Gaussian smearing of 0.2 eV. Each energy had a search for lower electronic states. rev-vdW-DF2's also tested for a magnet, and the other methods have spin only where it found one. Wavenumbers are with the slab held still, so by the reduced mass the stretch of a bond to one of its atoms is too low, by up to about half where that atom is much the lighter. Reactants and products are each at their lowest found, and apart, from runs that aren't among those timed here. Atoms count as bonded within 1.22 times the sum of their covalent radii plus 0.1 Å, and hollows of different stacking aren't told apart.", "search": "The learned potential PET-MAD began 18 scans and 40 guesses with the bonds half made, and refined the lowest, which it also tried at 24 other places. Another learned potential climbed from 32 copies of the lowest tops. DFT tried 4 of the lowest paths, and a lower one may exist. Moves between sites and conformers are taken to be faster than the step. One calculator jumped between all these structures, which is the likely cause of any warning on its trajectory's energy.", "known_errors": ["Against 15 barriers of small molecules on Ru, Rh, Ir and NiAl, derived from measurements (three are those of functionals that match molecular beams, one of them RPBE), the mean absolute error was 0.41 eV (46% of the mean size) in rev-vdW-DF2, 0.50 (55%) in r²SCAN+rVV10, 0.35 (39%) in optB88-vdW and 0.16 (18%) in RPBE. On average rev-vdW-DF2 put the 7 from the gas 0.56 eV (77%) too low, the 5 splittings on the surface 0.29 eV (31%) too low and the 3 recombinations 0.28 eV (22%) too high. In rev-vdW-DF2, 29 differences between them of over 0.2 eV (0.87 on average) were 58% off, and 86% had the right sign. So rev-vdW-DF2 missed our pass mark (0.2 eV and 25%, with differences under 50% off and 85% right in sign). RPBE met it. Trends between faces are barely tested. No measured case had a halogen, a precursor or a large ligand, or was on Mo or a silicide.", "In all 26 whole reactions that were checked against tabulated enthalpies (of metal halides, carbonyls and RuO₄), all four methods put the way from the gaseous precursor to the film too far uphill, by a mean 1.6 to 1.9 eV a molecule (47% to 57% of the mean size). Their spread doesn't show this error, and how it's shared among the steps is unknown.", "A random 162 steps were searched again on PET-MAD alone, about three times as hard and from another seed. In rev-vdW-DF2 its top was over 0.1 eV lower (about 14% of a typical barrier) in 24, and that much higher in 11. Only 10 of the lower ones were converged saddles that lead to the products, and those were at most 0.5 eV lower.", "As a test of the program alone, VASP made r²SCAN+rVV10 single points on the same structures for 1099 steps of smaller fragments without spin. Its barriers differed from our DFT code's by a mean 0.004 eV (0.6% of their mean size), and by at most 0.03."], "outcome": "On the lowest proposed path DFT couldn't converge this step's saddle, so the barrier is only an estimate, which may be too high or too low. The top is no stationary point: DFT relaxed it with its reacting coordinates held where PET-MAD's path was highest, and with springs on any other bond within the adsorbate that was about to part. ", "reaction_energy_eV": {"rev-vdW-DF2": -1.89, "r²SCAN+rVV10": -1.9, "optB88-vdW": -1.69, "RPBE": -1.57, "range": "0.33 eV, 19% of their mean size (0.21 eV without RPBE)", "signs": "agree"}, "in_rev-vdW-DF2": {"apart": {"Mo(NH2)(CO)5*": "Mo to 2 Mo; C to 1 Mo; O to 1 Mo (×2); C to 2 Mo; N to 1 Mo", "Mo(NH2)(CO)4*": "Mo to 4 Mo and 1 N; C to 4 Mo; O to 1 Mo (×2); C to 1 Mo (×2); N to 1 Mo", "CO*": "C to 4 Mo; O to 1 Mo"}, "at_the_top": {"bonds_to_the_slab_Å": {"Mo1–Mo(s)": [2.92, 3.04], "C2–Mo(s)": [2.03, 2.35, 2.49], "O3–Mo(s)": [2.18], "C4–Mo(s)": [2.14, 2.37], "O5–Mo(s)": [2.14], "O7–Mo(s)": [2.36], "N12–Mo(s)": [2.16]}, "own_bonds_Å": {"C2–O3": 1.28, "Mo1–C4": 2.07, "C4–O5": 1.25, "Mo1–C6": 1.94, "C6–O7": 1.21, "Mo1–C8": 2.07, "C8–O9": 1.15, "Mo1–C10": 1.97, "C10–O11": 1.16, "Mo1–N12": 2.4}, "bader_charge_e": -2.16, "bader_charges_e": {"Mo1": 1.3, "C2": 0.11, "O3": -1.13, "C4": 0.29, "O5": -1.12, "C6": 0.57, "O7": -1.2, "C8": 0.86, "O9": -1.1, "C10": 0.82, "O11": -1.11, "N12": -1.16}, "work_function_eV": {"clean": 4.16, "with_it": 4.77}, "d_band_centre_of_the_bonded_atoms_when_clean_eV": -0.32, "largest_move_of_a_slab_atom_Å": 0.32, "wavenumbers_cm-1": "39 44 56 64 82 90 99 126 137 180 203 215 234 295 308 319 334 361 377 397 405 417 446 451 464 474 488 510 525 548 563 603 782 818 1243 1429 1494 1630 1940 1989 3339 3424"}}, "notes": ["Whatever has over nine atoms other than H is in a wider cell than the rest. Each energy is taken against its own cell's clean slab."], "doubts": ["Some of these results are doubtful; see the notes after them."], "notes_on_the_results": {"doubts": ["Mo(NH2)(CO)4* has a ligand that touches its Mo only by another atom than the usual C, which is 2.97 Å away."]}, "run_times": ["a search for a fragment's poses with the learned potential PET-MAD (176 atoms): 3,857 s on 16 vCPUs (AMD EPYC).", "a search for a step's saddles with the learned potential PET-MAD (176 atoms): 3,636 s on 16 vCPUs (AMD EPYC).", "rev-vdW-DF2 search for a saddle and its ends in our DFT code, with the learned potential PET-MAD choosing the steps (176 atoms): 35,123 s on 16 vCPUs (Intel Xeon).", "rev-vdW-DF2 relaxation of a slab in our DFT code (162 atoms): 446 s on 16 vCPUs (Intel Xeon).", "rev-vdW-DF2 single point on a slab in our DFT code, with a search for lower electronic states, 3 runs (162 to 176 atoms): 199 to 5,121 s each on 16 vCPUs (AMD EPYC, Intel Xeon).", "r²SCAN+rVV10 single point on a slab in our DFT code, with a search for lower electronic states, 2 runs (162 to 176 atoms): 519 to 575 s each on 16 vCPUs (Intel Xeon).", "optB88-vdW single point on a slab in our DFT code, with a search for lower electronic states, 2 runs (162 to 176 atoms): 115 to 121 s each on 16 vCPUs (AMD EPYC).", "RPBE single point on a slab in our DFT code, with a search for lower electronic states, 2 runs (162 to 176 atoms): 101 to 115 s each on 16 vCPUs (Intel Xeon).", "searches for saddles and their ends with a learned potential, and not DFT (176 atoms): 43 s on one shared H100.", "rev-vdW-DF2 force constants of an adsorbate by finite differences in our DFT code, 3 runs (176 atoms): 2,139 to 3,710 s each on 16 vCPUs (Intel Xeon)."]}